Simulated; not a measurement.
{"formula": "BaPdTe", "space_group": "P6_3/mmc", "property": "surface energy and band edges", "of": {"face": "(0 0 0 1)", "termination": "half a plane of Ba, with PdTe at 2.26 Å beneath it as cut"}, "method": {"name": "r²SCAN+rVV10 on a slab, with HSE06 for the band edges that are marked so", "program": "dft", "known_error": "In our tests on ten faces, ionisation energies were on average 0.4 eV off in HSE06 and 0.8 in r²SCAN, and up to 1.1 and 1.7 too low (MgO), and seven faces' affinities 0.3 and 0.4 eV off on average, and up to 0.9 and 1.2; the surface energy is untested."}, "notes": ["The band edges given are the crystal's own.", "The surface stress is rough: in our test on one face of a metal, it went from 0.8 to 1.9 N/m with the mesh and the thickness.", "The cut leaves half of one plane on each side, and a face that ends in a whole plane can have very different values.", "The cut breaks 15.6 Ba–Te (3.53 Å) bonds per nm², besides 15.6 Ba–Pd (3.53 Å) contacts, for the two new faces together.", "The slab is bare and stoichiometric. A learned potential (PET-OMat) chose its cut and starting positions, from which r²SCAN+rVV10 relaxed it, with its middle held. A reconstruction may have been missed.", "The values leave out spin–orbit coupling.", "The remaining notes are on the crystal's structure and ground state.", "Without spin–orbit coupling, a narrow gap in r²SCAN+rVV10 of a compound of Sb, Te, Hg or Tl can be too wide as well as too narrow."], "caution": "Some of these results are doubtful; see the notes after them.", "structure": {"cell": {"a": 4.705, "c": 9.022}, "sites": [["Ba", "2a", 0, 0, 0], ["Pd", "2c", "1/3", "2/3", 0.25], ["Te", "2d", "1/3", "2/3", 0.75]], "relaxed_in": "r²SCAN+rVV10", "starting_structure": "a calculated one from the Alexandria database", "slab": {"atoms": 36, "thickness_A": 27.1, "surface_cell": {"a": 4.71, "b": 8.15, "gamma": 90.0}}}, "values": {"surface_energy_J_per_m2": 0.95, "ionisation_energy_eV": 1.54, "electron_affinity_eV": 1.28, "ionisation_energy_hse06_eV": 1.26, "electron_affinity_hse06_eV": 0.61, "work_function_eV": 1.74, "gap_at_face_eV": 0.0, "tensile_surface_stress_averaged_over_directions_N_per_m": 0.2, "outer_atoms_move_out_from_slab_middle_A": {"Ba": -0.36}}, "ground_state": {"method": "r²SCAN+rVV10", "program": "dft", "energy_above_hull_meV_per_atom": 48, "magnetic_order": "none"}, "notes_on_the_results": {"notes": ["Those differ slightly, which adds to the error of any difference between the runs, and can by itself fail a check.", "The ionisation energy lies outside the usual range, so it may be wrong.", "The face has states of its own at the Fermi level. Moments or a larger reconstruction could open a gap and lower the energy.", "In the slab's middle the Fermi level lies 0.2 eV under the crystal's gap. In a thick crystal, charge would pass between the face and the inside and bend the bands, so the ionisation energy and the affinity may be too low by about as much.", "HSE06 was run on a mesh that is coarse for a slab with no gap, so its band edges are less sure.", "HSE06 changes the step in potential across the face by 0.6 eV, far more than usual, so its band edges are less sure."]}, "run_times": {"this_property": ["The learned potential PET-OMat, first guess at the structure, which DFT may not use (6 atoms): 7 s on 4 vCPUs (Intel Xeon).", "The learned potential PET-OMat, screening and relaxations of candidate slabs, 3 runs (at most 128 atoms): from 17 s (1 face) to 3.0 min (13 faces) on 16 vCPUs, summing to 4.0 min.", "r²SCAN+rVV10 relaxation in a fixed cell, 7 runs (cell with vacuum): from 25 s (24 atoms, 15 k-points, 5 steps) to 2.0 min (48 atoms, 9 k-points, 6 steps) on 16 vCPUs, summing to 6.8 min.", "r²SCAN+rVV10 single point, 7 runs: from 21 s (12 atoms, 672 k-points) to 67 s (42 atoms, 18 k-points, cell with vacuum) on 16 vCPUs, summing to 4.6 min.", "r²SCAN+rVV10 single point, 2 runs: 21 s (6 atoms, 216 k-points) and 47 s (12 atoms, 90 k-points) on 4 vCPUs (Intel Xeon).", "r²SCAN+rVV10 single point with band energies, 2 runs (cell with vacuum): 52 s (42 atoms, 18 k-points, bands at 18 k-points) and 1.9 min (72 atoms, 9 k-points, bands at 14 k-points) on 16 vCPUs (AMD EPYC).", "r²SCAN+rVV10 single point with band energies, 2 runs (6 atoms, bands at 1 k-point): 8 s (108 k-points) and 10 s (144 k-points) on 4 vCPUs (Intel Xeon).", "HSE06 single point, 4 runs: from 11 s (6 atoms, 108 k-points) to 5.0 min (48 atoms, 4 k-points, cell with vacuum) on 16 vCPUs, summing to 7.2 min.", "HSE06 single point with band energies (6 atoms, 108 k-points, bands at 3 k-points): 22 s on 16 vCPUs (AMD EPYC).", "r²SCAN+rVV10 single point, 3 runs (cell with vacuum): from 74 s (24 atoms, 15 k-points) to 4.6 min (36 atoms, 84 k-points) on 16 vCPUs, summing to 7.2 min.", "HSE06 single point (24 atoms, 15 k-points, cell with vacuum): 21 min on 16 vCPUs (Intel Xeon).", "Together these used 15 vCPU-hours.", "These runs were for 3 cuts of its faces together."]}}